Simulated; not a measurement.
{"formula": "Ca2IrAgN", "space_group": "P4/mmm", "property": "electric field gradients and quadrupole couplings", "method": {"name": "r²SCAN", "program": "dft", "known_error": "These runs use's own PAW data, which differ from the ground state's."}, "notes": ["The gradients are for atoms at rest. Vzz is the tensor's principal value of largest size. A coupling is the size of eQVzz/h, for the isotope's tabulated quadrupole moment Q (Stone, IAEA, INDC(NDS)-0833, 2021).", "Spin–orbit coupling is left out, which can move the gradients at and beside Ir. In our tests it moved some heavy elements' by next to nothing, and Bi's in Bi₂Se₃ by over half."], "caution": "Some of these results are doubtful; see the notes after them.", "values": {"sites": {"Ca": {"Vzz_1e21_V_per_m2": -3.67, "asymmetry": 0.63, "isotope": "43Ca", "quadrupole_coupling_size_MHz": 3.62, "highest_NQR_line_MHz": 0.744}, "Ir": {"Vzz_1e21_V_per_m2": -51.7, "asymmetry": 0.0, "Vzz_axis": "along c (towards a neighbouring N)", "isotope": "191Ir", "quadrupole_coupling_size_MHz": 1021, "highest_NQR_line_MHz": 510}, "Ag": {"Vzz_1e21_V_per_m2": -3.37, "asymmetry": 0.0}, "N": {"Vzz_1e21_V_per_m2": -3.56, "asymmetry": 0.0, "isotope": "14N", "quadrupole_coupling_size_MHz": 1.76, "highest_NQR_line_MHz": 1.32}}}, "structure": {"cell": {"a": 5.053, "c": 3.767}, "sites": [["Ca", "2e", 0, 0.5, 0.5], ["Ir", "1a", 0, 0, 0], ["Ag", "1c", 0.5, 0.5, 0], ["N", "1b", 0, 0, 0.5]], "relaxed_in": "r²SCAN", "starting_structure": "a calculated one from the Open Quantum Materials Database"}, "ground_state": {"method": "r²SCAN", "program": "dft", "energy_above_hull_meV_per_atom": 5, "magnetic_order": "none"}, "notes_on_the_results": {"notes": ["By Löwdin's projections in the DFT code, Ir's d orbitals hold 7.81 electrons, and dxy + dx²−y² − (dxz + dyz)/2 − dz² is +0.89, with z along the axis of Vzz. These counts move charge from anions to cations, so they compare only between sites with like neighbours, and to about 0.03 electron. A positive imbalance makes Vzz more positive, but uneven p orbitals, which aren't counted, often outweigh it.", "The gradient at Ir is less sure than the known error says.", "At Ca, Ag and N, a coarser mesh of k-points may change the gradient by up to a quarter, or by 0.04 × 10²¹ V/m² where it is small."]}, "run_times": {"this_property": ["r²SCAN single point with electric field gradients (5 atoms, 3,840 k-points): 38 s on 4 vCPUs (Intel Xeon).", "r²SCAN single point with electric field gradients on a coarser k-mesh as a check (5 atoms, 1,944 k-points): 15 s on 4 vCPUs (Intel Xeon).", "r²SCAN single point (5 atoms, 882 k-points): 13 s on 4 vCPUs (AMD EPYC).", "Together these used 4.4 vCPU-minutes."]}}